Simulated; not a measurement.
{"formula": "TbBi2O4I", "space_group": "P4/mmm", "property": "electronic permittivity and Born charges", "method": {"name": "HSE06 perturbation theory, with the ions held, on the structure from r²SCAN", "program": "our DFT code", "known_error": "In our tests of HSE06 on 19 crystals without moments, the electronic permittivity was typically 2% from the measured one, and at worst 35% too low, but no tested crystal had 4f in the core."}, "notes": ["The indices and the reflectance, at normal incidence, hold well below the gap and above the vibrations, and the polarisability is by Clausius and Mossotti's relation. A single permittivity is a mean over directions, and the single index and the reflectance follow from the mean electronic permittivity. The principal indices are listed lowest first, and the birefringence is their spread.", "Tensors have x along a and y in the plane of a and b, and a Born tensor is that of the atom at its site's listed position, with a row for each direction of the field.", "The structure's stability wasn't tested in HSE06.", "The values leave out spin–orbit coupling.", "The remaining notes are on the crystal's structure and ground state.", "Tb is calculated as trivalent, with its 4f electrons held in the core, so their moment and levels are left out. Its PAW file is pslibrary's, regenerated with an added f projector that was set by agreement with VASP.", "Tb's filled 4f level can really lie above the anions' bands, and narrow the gap greatly.", "The gap in r²SCAN is typically 20 to 30% too narrow, by our tests.", "With spin–orbit coupling a gap in r²SCAN is usually too narrow, so it needn't be nearer the real one than the gap without.", "The ground state's values with spin–orbit coupling are our DFT code's without it, plus the changes that VASP finds in r²SCAN, since our DFT code can't add it with our PAW files that hold 4f electrons in the core."], "caution": "The crystal's structure or ground state is in some doubt; see the notes after the results.", "values": {"electronic_permittivity": 5.69, "refractive_index": 2.39, "principal_refractive_indices": [2.261, 2.445, 2.445], "birefringence": 0.185, "reflectance_below_the_gap": 0.167, "electronic_polarisability_Å3_per_formula_unit": 21.6, "electronic_permittivity_tensor": [[5.98, 0, 0], [0, 5.98, 0], [0, 0, 5.11]], "born_charges_e": [{"site": "Tb", "mean": 4.36, "tensor": [[3.71, 0, 0], [0, 3.71, 0], [0, 0, 5.66]]}, {"site": "Bi", "mean": 4.5, "tensor": [[5.25, 0, 0], [0, 5.25, 0], [0, 0, 3.01]]}, {"site": "O", "mean": -2.9, "tensor": [[-4.03, 0, 0], [0, -2.21, 0], [0, 0, -2.46]]}, {"site": "I", "mean": -1.77, "tensor": [[-1.75, 0, 0], [0, -1.75, 0], [0, 0, -1.83]]}]}, "structure": {"cell": {"a": 3.918, "c": 9.684}, "sites": [["Tb", "1a", 0, 0, 0], ["Bi", "2h", 0.5, 0.5, 0.2549], ["O", "4i", 0, 0.5, 0.1426], ["I", "1b", 0, 0, 0.5]], "relaxed_in": "r²SCAN", "starting_structure": "a measured one from the Crystallography Open Database"}, "ground_state": {"method": "r²SCAN", "program": "our DFT code", "energy_above_hull_meV_per_atom": 0, "magnetic_order_without_4f_moments": "none"}, "notes_on_the_results": {"notes": ["The remaining notes are on the crystal's structure and ground state.", "The ground state's band edges weren't searched for again with spin–orbit coupling, so its gap with that may be too wide."]}, "run_times": {"this_property": ["Our DFT code, HSE06 single point (8 atoms, 32 k-points): 24 s on 16 vCPUs (AMD EPYC).", "Our DFT code, HSE06 DFPT permittivity and Born charges with their ground state (8 atoms, 32 k-points, 400-point k-mesh for the field's response in a reduced basis, 576-point k-mesh for the sum of the electric susceptibility, 18-point k-mesh for the exact exchange in that response): 7.4 min on 32 vCPUs (AMD EPYC).", "Together these used 4.1 vCPU-hours."]}}